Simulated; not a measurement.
{"formula": "EuIF", "space_group": "P4/nmm", "property": "Bader charges", "method": {"name": "r²SCAN+rVV10, with Bader's analysis of the density", "program": "our DFT code", "known_error": "In our tests on over 100 crystals, our DFT code's and VASP's mean charges of an element differed by 0.01 e in the median, and by about 0.3 e at most, in perchlorates, where our DFT code's match a calculation with all the electrons."}, "notes": ["A Bader charge is not an oxidation state: in a salt it's usually smaller, and in an alloy it also counts how the atoms share the space.", "Our own script averages the atoms' charges, and gives any maximum of the density on a bond between two like atoms of a non-metal or metalloid to those atoms.", "The values leave out spin–orbit coupling.", "The remaining notes are on the crystal's structure and ground state.", "r²SCAN can make the volume of a compound of divalent Eu 5% too small.", "r²SCAN puts europium's filled 4f states too high, so the real gap may be much wider than r²SCAN's.", "With spin–orbit coupling a gap in r²SCAN+rVV10 is usually too narrow, so it needn't be nearer the real one than the gap without.", "r²SCAN+rVV10 can choose the wrong magnetic order, or give one to a crystal that really has none."], "caution": "The crystal's structure or ground state is in some doubt; see the notes after the results.", "values": {"mean_charges_e": {"Eu": 1.59, "I": -0.74, "F": -0.85}, "mean_basin_volumes_Å3": {"Eu": 19.4, "I": 44.6, "F": 13.3}}, "structure": {"origin_choice": 2, "cell": {"a": 4.197, "c": 8.772}, "sites": [["Eu", "2c", 0.25, 0.25, 0.1547], ["I", "2c", 0.25, 0.25, 0.6678], ["F", "2a", 0.75, 0.25, 0]], "relaxed_in": "r²SCAN+rVV10", "starting_structure": "a calculated one from the Alexandria database"}, "ground_state": {"method": "r²SCAN+rVV10", "program": "our DFT code", "energy_above_hull_meV_per_atom": 0, "magnetic_order": "ferromagnetic", "kind_of_order_is_decided_in_this_method": false}, "notes_on_the_results": {"notes": ["The remaining notes are on the crystal's structure and ground state.", "The magnetic order is undecided, since the lowest states are too close to rank with confidence.", "The gap depends on the order: in r²SCAN+rVV10 and on the same k-points, another state, with opposed spins and no net moment, has a gap that is 0.16 eV wider."]}, "run_times": {"this_property": ["Our DFT code, r²SCAN+rVV10 single point with Bader charges (6 atoms, 294 k-points, spin-polarised): 49 s on 4 vCPUs (Intel Xeon)."]}}